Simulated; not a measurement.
{"formula": "Cs2AgBiBr6", "space_group": "Fm-3m", "property": "the optical frequencies, with the atoms that move in each", "method": {"name": "lattice dynamics at Γ, starting from the crystal as relaxed in revPBE", "program": "our DFT code", "run_in": "revPBE", "as_run": ["Our DFT code calculated the vibrations at Γ by perturbation theory in revPBE, for the relaxed crystal."], "in_general": "The harmonic frequencies at the zone centre of the primitive cell are calculated in the ground state's own method and magnetic order, for a metal or an insulator. They leave out the longitudinal shift, anharmonicity and the rest of the zone, so they can't show that a crystal is stable. Against 15 or more crystals' measurements, r²SCAN's and HSE06's highest frequency was typically 2 or 3% off, more if soft. Our DFT code gives the force constants, or VASP the forces on displaced atoms, from which our own scripts take them. The scripts impose the crystal's symmetry and the acoustic sum rule, and find the modes."}, "notes": ["Our DFT code calculated the vibrations at Γ by perturbation theory in revPBE, for the relaxed crystal."], "caution": "Some of these results are doubtful; see the notes after them.", "structure": {"cell": {"a": 11.727}, "sites": [["Cs", "8c", 0.25, 0.25, 0.25], ["Ag", "4a", 0, 0, 0], ["Bi", "4b", 0.5, 0.5, 0.5], ["Br", "24e", 0.2515, 0, 0]], "relaxed_in": "revPBE", "starting_structure": "a calculated one from the Materials Project"}, "values": {"lowest_optical_vibration_at_Γ_in_cm⁻¹": -12, "highest_vibration_at_Γ_without_the_longitudinal_shift_in_cm⁻¹": 149}, "notes_on_the_results": {"notes": ["Optical vibrations at Γ in cm⁻¹, each with the element that has the largest share of its kinetic energy: 12i (×3, 100% Br), 26 (×3, 75% Cs), 27 (×3, 100% Cs), 37 (×3, 69% Ag), 38 (×3, 100% Br), 63 (×3, 100% Br), 69 (×3, 64% Br), 104 (×2, 100% Br), 113 (×3, 48% Bi), 149 (100% Br). In a polar crystal these are the transverse frequencies.", "The lowest frequency is too near zero to tell whether the crystal would distort, since for such a vibration a real one under 20 cm⁻¹ can't be told from an imaginary one.", "With an imaginary vibration, no element's frequency in step with its copies is given, nor the root mean square of all."], "on_the_method": {"caveats": ["The lowest frequency is too near zero to tell whether the crystal would distort, since for such a vibration a real one under 20 cm⁻¹ can't be told from an imaginary one."]}}, "run_times": {"this_calculation": ["Our DFT code, revPBE DFPT Γ-point phonons with their ground state (10 atoms, 4×4×4 k-mesh): 1.7 min on 16 vCPUs (Intel Xeon)."]}}